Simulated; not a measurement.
{"material": "amorphous SiO₂/largely crystalline HfO₂ with an oxide layer of 75% P and 25% Dy", "family": "dipole layers between amorphous silica and largely crystalline hafnia", "design": {"dopant": "Dy", "codopant": "P", "share": 75}, "added_cations_1e14_per_cm2": {"Dy": 1.81, "P": 5.44}, "method": "Learned potentials made this structure. NEP89 quenched the two films, and PET-MAD relaxed them, and then, with every mass set to 25 u, melted the middle of the stack at 5000 K, held it at 3200 K for 4.5 ps, cooled it to 1400 K in 9 ps and then to 100 K, and relaxed it. r²SCAN in our DFT code at 500 eV (PAW, Γ point, dipole correction) then relaxed it for up to 12 steps, towards 0.12 eV/Å. Atoms tagged 0 stayed where the potentials put them, and those tagged 2 moved as one body. The undoped stacks' and crystalline oxides' values were calculated beforehand in our DFT code, with the same PAW files. A threshold shift is the vacuum step of a blank, which is the same stack with a layer of HfO₂, less this stack's. The learned potential is poor for open 4f shells, so it melted Y in place of Dy, and only the DFT relaxation tells the two apart. There Dy is trivalent, with its 4f electrons held in the core, so their levels are left out of the gap. In trials with P alone, no chain of bonds joined the silica to the hafnia in 3 of 16 cells. The shift of such a cell is that of two separate faces with the oxide between them, and not of a bonded gate stack.", "check_against_measurements": "This method missed its check: for six elements, differences between mean shifts were 0.32 V off, where 0.25 was allowed and predicting no change gives 0.44. That supports a large change's direction, and not its size. The other quantities are unchecked. Measured with Dy alone, in other stacks: about −0.25 V from a 1 nm cap, of which an unknown share reached the interface (Van Elshocht et al., Journal of Vacuum Science and Technology B 27, 209, 2009). No measured shift was compared for P.", "limits": "There is no silicon channel, gate metal or fixed charge, and the layer was put at the interface by hand. The potentials have no explicit long-range electrostatics. PET-MAD's energies favour large dipoles more than r²SCAN's do, so it probably exaggerates differences between layers. The slab's free faces can set its gap. The melt's height is fixed by an assumed volume for each oxide, which the added thickness mostly repeats.", "note": "This is one small glass. Its step scatters from glass to glass by 0.6 to 1.2 V, depending on the layer, so only the mean of many is a prediction. A state's shares are as our DFT code divides it among the atoms, and another division would give other shares.", "caution": "Some of these results are doubtful; see the notes after them.", "zero_of_the_shifts": "The blank only adds HfO₂ to HfO₂, which should shift nothing, yet its vacuum step lies 0.26 ± 0.05 V from that of the stack with no layer, for an unknown cause. So the zero of these shifts is unsure by about that much, and those from the blank were mostly more negative than the measured ones.", "threshold_shift_of_all_cells_V": {"mean": -0.463, "standard_error": 0.103, "cells": 126, "mean_from_the_stack_with_no_layer": -0.189}, "r2SCAN": {"vacuum_step_hafnia_less_silica_eV": -2.1, "slab_gap_eV": 3.602, "highest_filled_state_shares": {"Si": 0.04, "O": 0.94, "Hf": 0.01, "P": 0.0, "Dy": 0.01}, "lowest_empty_state_shares": {"Si": 0.0, "O": 0.48, "Hf": 0.51, "P": 0.0, "Dy": 0.0}, "threshold_shift_V": 0.56, "largest_force_left_eV_per_angstrom": 0.065, "dopants": {"Dy": {"effective_coordination_number": 4.79, "oxygen_bond_angstrom": 2.208, "share_of_its_oxygens_on_Si": 0.55, "share_of_its_oxygens_on_Hf": 0.36}, "P": {"effective_coordination_number": 3.92, "oxygen_bond_angstrom": 1.535, "share_of_its_oxygens_on_Si": 0.21, "share_of_its_oxygens_on_Hf": 0.71}}, "Si_O_Si_bridges": 42, "oxygens_on_one_Si": 13, "O_O_bonds": 0}, "structure_from_the_learned_potentials": {"cell_angstrom": [10.5, 10.5, 30.0], "elements": "Si O Si O O O O Si Si Si O Si Si O O O O O Si O O O Si Si O O Si O O Si Si O Si O O O O O Si O O Si O O O O O Si Si O O O O Si Si O O O O O O Si Si O O O O Si O Si O O O Hf Hf O Hf Hf O Hf Hf O O O O O O O O O Hf Hf Hf O O O O O O O Hf Hf Hf Hf O O O O Hf O O O Hf O O Hf O O O O O Hf O O O O O Hf O O O O Hf O Hf Hf Hf Hf O O O O O Hf P O O O O P O O O Dy O P O O Dy O O O P O O P O O P O", "tags": "11111001000011011001110101010110000100111000010100101100000111001011101122211121121121111122211112121112121211111212221211212212111211111211122111111111111111111111111111", "positions_angstrom": [[6.439, 6.862, 9.707], [10.131, 7.734, 13.531], [1.236, 4.072, 10.77], [4.736, 10.349, 11.057], [7.571, 7.014, 13.129], [4.228, 0.771, 6.052], [3.615, 0.023, 8.407], [10.166, 6.476, 10.186], [8.544, 1.323, 6.168], [1.654, 8.799, 6.673], [7.317, 7.693, 6.15], [6.32, 3.353, 6.205], [7.665, 4.63, 11.045], [7.448, 3.565, 9.814], [10.498, 6.438, 8.594], [6.422, 5.685, 10.835], [8.906, 5.562, 10.582], [3.289, 8.769, 6.504], [4.272, 9.977, 7.022], [6.856, 8.097, 10.691], [0.894, 9.819, 12.034], [7.61, 3.988, 12.492], [1.027, 1.058, 5.884], [5.994, 3.211, 9.195], [3.034, 5.487, 8.07], [5.282, 2.171, 10.18], [7.544, 6.204, 6.792], [9.995, 7.984, 10.686], [8.376, 9.32, 8.033], [5.946, 0.81, 10.729], [7.498, 10.443, 12.986], [3.107, 3.1, 7.179], [0.102, 6.146, 7.014], [7.594, 2.522, 5.62], [7.888, 10.376, 5.753], [8.197, 8.614, 15.213], [9.104, 5.886, 6.485], [1.35, 9.315, 8.214], [10.034, 9.502, 11.292], [9.73, 10.484, 9.993], [0.854, 5.655, 10.935], [2.081, 4.222, 7.714], [1.308, 1.248, 7.489], [0.946, 4.78, 6.706], [2.177, 1.953, 5.106], [0.172, 3.03, 11.551], [8.712, 1.345, 7.813], [6.48, 7.848, 12.288], [7.343, 9.203, 6.753], [6.665, 4.953, 6.212], [6.387, 9.268, 13.056], [1.139, 9.95, 5.626], [7.111, 0.377, 9.686], [4.073, 5.738, 9.26], [8.544, 0.18, 8.937], [5.803, 9.532, 7.144], [6.145, 2.661, 7.683], [0.892, 7.412, 6.364], [7.179, 6.339, 8.371], [6.812, 1.161, 12.122], [1.485, 3.763, 9.191], [1.23, 2.829, 12.839], [2.012, 0.276, 8.601], [4.918, 3.121, 5.368], [2.33, 3.773, 11.946], [10.025, 1.533, 5.524], [2.007, 0.722, 10.129], [8.72, 7.439, 14.234], [4.99, 4.448, 9.119], [3.613, 2.255, 5.879], [4.932, 7.102, 9.121], [4.988, 7.186, 12.426], [2.102, 9.579, 23.045], [9.108, 7.908, 24.176], [0.368, 5.471, 22.567], [8.509, 5.933, 18.625], [9.225, 2.515, 22.006], [7.572, 4.419, 19.516], [9.117, 4.482, 23.073], [3.937, 5.289, 18.595], [2.256, 1.738, 17.565], [7.358, 6.663, 24.304], [4.7, 2.161, 14.04], [7.226, 1.044, 21.772], [5.606, 1.515, 23.75], [7.623, 0.649, 14.446], [7.566, 8.818, 20.372], [2.406, 1.63, 13.107], [0.121, 1.889, 13.934], [0.066, 8.851, 20.421], [3.849, 0.18, 23.583], [7.35, 0.179, 23.594], [5.605, 7.916, 24.169], [3.175, 8.259, 18.681], [1.851, 1.983, 19.766], [5.568, 8.56, 16.502], [0.877, 0.387, 17.94], [3.86, 9.102, 24.886], [7.321, 6.209, 20.706], [9.108, 1.512, 23.766], [7.052, 9.971, 16.14], [5.855, 2.785, 17.5], [0.522, 0.369, 19.836], [3.868, 5.474, 22.566], [3.854, 6.36, 20.491], [2.107, 1.516, 23.748], [7.948, 3.345, 17.949], [2.097, 7.009, 22.369], [5.84, 7.78, 20.492], [3.917, 1.224, 21.807], [9.16, 1.35, 20.052], [5.745, 4.551, 18.974], [2.175, 2.57, 21.83], [5.618, 4.488, 23.063], [2.966, 1.315, 15.647], [0.347, 0.178, 23.593], [5.598, 7.008, 22.363], [3.858, 6.661, 24.306], [3.705, 10.3, 13.711], [0.354, 9.098, 24.894], [3.765, 3.381, 17.811], [7.428, 0.407, 19.711], [7.347, 9.1, 24.894], [0.276, 6.186, 20.668], [2.117, 4.486, 23.064], [0.358, 6.657, 24.312], [7.485, 3.592, 21.388], [7.373, 5.472, 22.565], [0.343, 3.578, 21.519], [5.966, 1.157, 16.505], [5.807, 7.215, 18.611], [5.607, 9.58, 23.034], [2.814, 10.263, 11.72], [6.147, 1.936, 19.516], [8.354, 4.98, 16.576], [9.162, 7.344, 20.11], [5.526, 2.481, 21.912], [2.104, 7.911, 24.174], [4.434, 6.258, 16.899], [7.838, 10.198, 17.917], [0.429, 1.096, 21.821], [9.111, 7.004, 22.368], [9.102, 9.575, 23.048], [1.772, 7.552, 20.189], [3.552, 9.646, 19.24], [3.89, 3.692, 21.356], [2.406, 9.746, 20.307], [0.95, 3.991, 14.202], [6.918, 6.463, 16.514], [0.827, 6.292, 17.567], [9.134, 3.386, 15.317], [0.209, 7.427, 18.446], [2.762, 6.494, 13.117], [0.962, 6.323, 14.262], [2.999, 8.262, 11.338], [0.067, 2.927, 15.069], [9.133, 6.075, 15.072], [10.435, 5.117, 17.23], [6.839, 2.773, 14.055], [4.918, 9.544, 19.995], [1.484, 6.842, 16.326], [1.951, 5.833, 18.609], [3.525, 1.221, 14.222], [3.512, 5.884, 10.802], [6.576, 3.907, 15.956], [3.531, 6.978, 11.926], [3.63, 0.3, 18.269], [8.794, 9.832, 12.3], [5.693, 7.149, 17.054], [0.794, 2.655, 16.37]]}, "structure_after_r2SCAN": {"cell_angstrom": [10.5, 10.5, 30.0], "elements": "Si O Si O O O O Si Si Si O Si Si O O O O O Si O O O Si Si O O Si O O Si Si O Si O O O O O Si O O Si O O O O O Si Si O O O O Si Si O O O O O O Si Si O O O O Si O Si O O O Hf Hf O Hf Hf O Hf Hf O O O O O O O O O Hf Hf Hf O O O O O O O Hf Hf Hf Hf O O O O Hf O O O Hf O O Hf O O O O O Hf O O O O O Hf O O O O Hf O Hf Hf Hf Hf O O O O O Hf P O O O O P O O O Dy O P O O Dy O O O P O O P O O P O", "tags": "11111001000011011001110101010110000100111000010100101100000111001011101122211121121121111122211112121112121211111212221211212212111211111211122111111111111111111111111111", "positions_angstrom": [[6.418, 6.86, 9.68], [10.071, 7.497, 13.388], [1.181, 4.042, 10.762], [4.722, 10.237, 10.984], [7.503, 6.879, 13.018], [4.228, 0.771, 6.052], [3.615, 0.023, 8.407], [10.121, 6.441, 10.164], [8.544, 1.323, 6.168], [1.654, 8.799, 6.673], [7.317, 7.693, 6.15], [6.32, 3.353, 6.205], [7.624, 4.606, 11.009], [7.41, 3.527, 9.804], [10.498, 6.438, 8.594], [6.402, 5.681, 10.805], [8.883, 5.501, 10.542], [3.289, 8.769, 6.504], [4.272, 9.977, 7.022], [6.834, 8.097, 10.655], [0.876, 9.692, 11.978], [7.566, 3.948, 12.445], [1.027, 1.058, 5.884], [5.962, 3.171, 9.19], [3.034, 5.487, 8.07], [5.242, 2.119, 10.164], [7.544, 6.204, 6.792], [9.906, 7.949, 10.613], [8.376, 9.32, 8.033], [5.9, 0.731, 10.653], [7.479, 10.341, 12.917], [3.107, 3.1, 7.179], [0.102, 6.146, 7.014], [7.594, 2.522, 5.62], [7.888, 10.376, 5.753], [8.167, 8.373, 15.111], [9.104, 5.886, 6.485], [1.35, 9.315, 8.214], [10.005, 9.441, 11.24], [9.723, 10.492, 9.998], [0.782, 5.628, 11.0], [2.081, 4.222, 7.714], [1.308, 1.248, 7.489], [0.946, 4.78, 6.706], [2.177, 1.953, 5.106], [0.108, 2.927, 11.402], [8.712, 1.345, 7.813], [6.445, 7.782, 12.229], [7.343, 9.203, 6.753], [6.665, 4.953, 6.212], [6.367, 9.171, 13.077], [1.139, 9.95, 5.626], [7.089, 0.355, 9.634], [4.069, 5.704, 9.252], [8.544, 0.18, 8.937], [5.803, 9.532, 7.144], [6.145, 2.661, 7.683], [0.892, 7.412, 6.364], [7.179, 6.339, 8.371], [6.772, 1.043, 12.055], [1.493, 3.781, 9.198], [1.084, 2.636, 12.724], [2.012, 0.276, 8.601], [4.918, 3.121, 5.368], [2.179, 3.763, 12.031], [10.025, 1.533, 5.524], [1.983, 0.734, 10.125], [8.677, 7.214, 14.118], [4.974, 4.414, 9.119], [3.613, 2.255, 5.879], [4.902, 7.081, 9.128], [4.945, 7.165, 12.347], [1.84, 9.16, 22.686], [8.846, 7.488, 23.816], [0.107, 5.052, 22.208], [8.21, 5.574, 18.265], [8.962, 2.086, 21.646], [7.316, 4.024, 19.185], [8.856, 4.062, 22.713], [3.75, 5.028, 18.158], [1.982, 1.395, 17.338], [7.097, 6.243, 23.944], [4.563, 2.045, 13.886], [6.978, 0.614, 21.429], [5.344, 1.096, 23.39], [7.59, 0.527, 14.375], [7.278, 8.4, 19.993], [2.296, 1.48, 12.947], [-0.077, 1.606, 13.675], [-0.203, 8.443, 20.055], [3.587, -0.239, 23.223], [7.088, -0.24, 23.235], [5.344, 7.497, 23.81], [2.9, 7.854, 18.275], [1.581, 1.578, 19.441], [5.351, 8.257, 16.178], [0.65, -0.035, 17.624], [3.599, 8.683, 24.526], [7.062, 5.815, 20.358], [8.847, 1.092, 23.406], [6.865, 9.681, 15.854], [5.56, 2.453, 17.201], [0.233, -0.061, 19.488], [3.607, 5.055, 22.206], [3.622, 5.986, 20.13], [1.846, 1.096, 23.388], [7.681, 2.939, 17.655], [1.835, 6.59, 22.009], [5.558, 7.33, 20.115], [3.647, 0.786, 21.442], [8.883, 0.924, 19.722], [5.477, 4.159, 18.701], [1.911, 2.156, 21.497], [5.357, 4.069, 22.703], [2.798, 1.173, 15.451], [0.086, -0.242, 23.233], [5.337, 6.589, 22.004], [3.596, 6.241, 23.947], [3.637, 10.169, 13.582], [0.092, 8.678, 24.535], [3.505, 3.095, 17.489], [7.124, -0.001, 19.388], [7.086, 8.681, 24.535], [0.006, 5.778, 20.315], [1.856, 4.066, 22.705], [0.097, 6.238, 23.953], [7.228, 3.177, 21.043], [7.112, 5.053, 22.206], [0.08, 3.158, 21.17], [5.69, 0.794, 16.285], [5.446, 6.744, 18.213], [5.346, 9.161, 22.674], [2.781, 10.141, 11.613], [5.825, 1.537, 19.271], [8.13, 4.681, 16.29], [8.9, 6.956, 19.75], [5.252, 2.047, 21.501], [1.843, 7.492, 23.815], [4.22, 5.909, 16.381], [7.63, 9.832, 17.627], [0.172, 0.677, 21.469], [8.849, 6.585, 22.008], [8.84, 9.156, 22.689], [1.51, 7.135, 19.81], [3.284, 9.227, 18.864], [3.617, 3.265, 21.027], [2.151, 9.307, 19.948], [0.746, 3.664, 14.138], [6.723, 6.193, 16.128], [0.596, 5.829, 17.249], [8.873, 3.066, 15.046], [-0.017, 7.002, 18.092], [2.76, 6.499, 13.085], [0.862, 5.952, 13.85], [2.952, 8.156, 11.184], [-0.198, 2.572, 14.868], [9.017, 5.79, 14.879], [10.188, 4.644, 17.037], [6.717, 2.61, 13.848], [4.661, 9.1, 19.602], [1.252, 6.304, 15.985], [1.734, 5.432, 18.306], [3.411, 1.091, 14.065], [3.483, 5.778, 10.792], [6.313, 3.639, 15.742], [3.499, 6.923, 11.861], [3.361, -0.091, 17.938], [8.766, 9.721, 12.254], [5.452, 6.813, 16.627], [0.433, 2.199, 16.182]]}, "notes_on_the_results": {"known_limit": "Where our DFT code holds a lanthanide's 4f shell in the core, it uses pslibrary's PAW files with an added f projector. That projector was set by agreement with VASP, so a repeat in VASP isn't wholly independent. "}, "run_times": ["melt and quench of 2 cells with the learned potential PET-MAD, 64 runs (170 atoms): 3,767 to 6,128 s each on 4 vCPUs (AMD EPYC).", "r²SCAN relaxation in our DFT code, 128 runs (170 atoms): 126 to 942 s each on 16 vCPUs (AMD EPYC, Intel Xeon).", "HSE06 single point in our DFT code, 4 runs (170 atoms): 458 to 932 s each on 16 vCPUs (AMD EPYC, Intel Xeon)."]}